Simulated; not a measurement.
{"film": "amorphous InGaZnO₄ (cooled at 3 K/ps)", "defect": "one H in an oxygen vacancy", "method": "Plane-wave PAW DFT in VASP 6.6.1, with the potentials In_d, Ga_d_GW, Zn, O and H, at 450 eV, in a periodic amorphous cell of about 72 metal atoms, made self-consistent at the one k-point (¼, ¼, ¼). Each run begins with a rough one in PBEsol, which in a charged cell gives a BRMIX warning, as it starts from neutral atoms. Every run is a single point at a structure that r²SCAN relaxed in our DFT code, in a cell that a learned potential had quenched. A defect's structure is a minimum from a search about one site. It needn't be the lowest there, nor its charge the stable one. The cell has one defect for about 100 O, and a uniform background cancels any charge. Its O are matched to the perfect film's by the least movement, which also names any vacant site, and a distance from the defect is from the nearest of that site and its H. r²SCAN and LAK are meta-GGAs, and HSE06 is a screened hybrid. A shift is a core electron's binding energy, as XPS sees it, less its element's mean in the perfect cell. An initial-state shift has no hole, and is that of the depth of r²SCAN's 1s level, for the metals too. A shift with the hole comes from the cost in total energy of taking an electron from one atom's O 1s, In 3d, Ga 2p or Zn 2p shell and out of the cell, while the valence electrons relax, without spin, and the atoms and the other core electrons are held. That cost less the 1s level's depth is set against its mean over eight O, or two atoms of that metal, drawn at random from the perfect cell, and the difference is added to the initial-state shift. A defect's cell is aligned with the perfect one on the levels of the half of the atoms that lie furthest from the defect. The atoms described are any hydroxyl's O, the nearest metal to any H on metal and, where electrons are trapped, the nearby metal or pair of metals whose spheres gain most s electrons in r²SCAN. Beside an H, those must also match the metals that hold the electrons in our DFT code. If that leaves no O or no metal, the most changed one is added, which is that within 4 Å whose 1s level the defect moves most, up or down. In, Ga and Zn count as bonded to O within 2.65, 2.35 and 2.5 Å, and to H within 2.45, 2.2 and 2.25, and H to O within 1.3.", "film's_making": "The film is modelled by 8 cubic, periodic and stoichiometric cells of 168 atoms, with no surface and no hydrogen of their own. A learned potential cooled each from a melt, at 3 K/ps from 1,900 to 700 K, at no pressure. r²SCAN relaxed the cells to zero pressure, though a cube keeps a shear stress of about 1 GPa, and aged them: it put a vacancy (neutral, and +2) or a proton at each O, or a hydride beside each metal atom, relaxed, undid that and relaxed again, and kept any form that was over 0.04 eV lower with no O–O or metal–metal bond. A wider search can still find lower ones. A sputtered or ALD film isn't made so, and its structure may differ.", "known_errors": "An initial-state shift can have the wrong sign beside a defect: in our first 450 or so defects, r²SCAN's hole added 0.4 to 1.0 eV at a hydroxyl, and took 0.3 to 1.0 eV from a metal with trapped electrons, 0.2 ± 0.1 from a hydride's metal and 0.1 ± 0.2 from an O beside a vacancy. Beside a charged defect that was alone, with no free carriers, the shifts would be roughly 0.2 eV higher for each positive charge and lower for each negative one, which can be 100% of them, and that isn't added. The few drawn atoms leave the zero of the shifts with a hole unsure by about 0.04 eV, or 8% of a shift of 0.5 eV. In five defects' cells, a cutoff of 600 eV or four k-points moved r²SCAN's shifts by at most 0.01 eV, or 2% of their mean size. Between gases, such shifts were within about 5% of those of PySCF with all electrons, though each metal had only two or three gases. No larger cell was tried, and no second code has repeated a film.", "lab_check": "Against hydroxyls' measured O 1s shifts in eight crystalline hydroxides and oxyhydroxides, r²SCAN's were 14% (0.16 eV) off on average, mostly too small, which passes our bar of 25%. LAK's and HSE06's were 12% off. In amorphous InGaZnO₄, ZnGa₂O₄ and ZnAl₂O₄, seven separations of O 1s from a metal's line, less the same in that metal's own oxide, were 92% (0.23 eV) off in r²SCAN, which misses that bar, though the sources themselves scatter by 0.1 to 0.3 eV. The shifts of metal–metal bonds in GaSe and InSe had the right sign and were 33% too small, but are too few for a test. No shift at a vacancy or a hydride was checked.", "series": "XPS shifts: single H atoms in oxygen vacancies in amorphous InGaZnO₄ (cooled at 3 K/ps)", "cell": {"name": "cell 7, site 105", "atoms_with_no_defect": "In24 Ga24 Zn24 O96", "side_Å": 12.9, "film's_density_g/cm³": 5.88}, "charge": "+1", "hydrogen_is": "H on metal", "metals_about_the_vacant_site_in_the_perfect_film": "In2Ga", "atoms_within_4_Å_of_the_defect_or_described_below,_by_their_numbers_in_this_cell,_xyz_in_Å": "the vacant site: 0.23 -0.08 -0.07; H 167: 0.00 0.00 0.00; Ga 32: -1.44 -0.67 0.26; In 11: 0.65 1.71 0.79; O 73: 1.25 1.34 -1.73; In 9: 2.30 -0.56 -1.23; O 95: 2.57 0.80 0.48; O 129: -1.55 -2.14 -0.79; O 151: -1.76 -0.66 2.03; O 118: -2.79 0.36 -0.54; O 138: -1.26 2.46 1.12; O 133: 1.17 -1.88 -2.32; O 143: 0.87 0.91 2.78; Zn 67: 2.44 -0.27 2.25; Zn 70: -0.74 -1.96 -2.54; O 137: 2.04 -2.08 1.89; O 87: -1.03 0.02 -3.23; Ga 38: 0.04 1.58 -3.06; Ga 40: -2.83 2.09 0.30; Zn 53: -2.85 0.29 -2.57; O 164: 1.40 3.60 0.07; In 7: 2.97 2.49 -1.17; In 20: -0.85 0.21 3.82; O 91: 0.04 -3.90 1.05", "atoms": [{"line": "O 1s of atom 73", "is": "the most changed O within 4 Å", "neighbours_(and_how_many_O_each_metal_has)": "Ga at 1.82 Å (4 O), In at 2.14 Å (6 O), In at 2.22 Å (5 O), In at 2.62 Å (5 O)", "from_the_defect_Å": 2.41, "in_the_perfect_film": "Ga at 1.79 Å (4 O), In at 2.08 Å (6 O), In at 2.19 Å (6 O)", "moved_from_there_Å": 0.36, "initial-state_shift_in_r²SCAN_eV": 0.52, "of_which_the_change_from_the_perfect_film_eV": 0.62, "shift_with_the_hole_eV": {"r²SCAN": 0.36, "LAK": 0.38, "HSE06": 0.4}}, {"line": "Ga 2p of atom 32", "is": "the nearest metal to an H on metal", "neighbours": "O at 1.80, 1.81 and 1.88 Å; H at 1.61 Å; nearest metal Ga at 3.01 Å", "from_the_defect_Å": 1.61, "in_the_perfect_film": "O at 1.80, 1.82, 1.82 and 1.90 Å; nearest metal Ga at 2.97 Å", "moved_from_there_Å": 0.08, "initial-state_shift_in_r²SCAN_eV": 0.64, "of_which_the_change_from_the_perfect_film_eV": 0.67, "shift_with_the_hole_eV": {"r²SCAN": 0.45, "LAK": 0.47, "HSE06": 0.46}}], "other_atoms_within_4_Å": {"columns": "the atom (and its neighbours), its distance from the defect in Å, its initial-state shift in r²SCAN, and the change in that from the perfect film, in eV", "rows": ["In 11 (5 O and 1 H, was 5 O) 1.99 0.93 0.63", "In 9 (5 O, was 6 O) 2.42 0.51 0.41", "O 95 (In4Zn) 2.56 0.40 0.37", "O 129 (Ga2Zn) 2.76 0.32 0.21", "O 151 (In2Ga) 2.77 0.16 0.12", "O 118 (InGa2Zn) 2.87 1.02 0.16", "O 138 (InGaZn) 2.99 0.56 0.18", "O 133 (In2Zn) 3.03 -0.04 0.37", "O 143 (In2Zn2) 3.05 0.45 0.09", "Zn 67 (4 O) 3.20 0.07 0.01", "Zn 70 (4 O) 3.25 0.36 0.12", "O 137 (GaZn2) 3.33 -0.44 0.04", "O 87 (Ga2Zn2) 3.39 0.68 0.09", "Ga 38 (4 O) 3.43 0.43 0.18", "Ga 40 (4 O) 3.53 0.30 0.07", "Zn 53 (4 O) 3.85 0.49 0.03", "O 164 (In3Ga) 3.86 0.97 0.12", "In 7 (6 O) 3.92 0.37 0.43", "In 20 (6 O) 3.92 -0.10 -0.01", "O 91 (GaZn2) 3.98 -0.48 -0.04"]}, "initial-state_shifts_in_r²SCAN_of_the_cell's_95_O": {"mean_change_from_the_perfect_film_of_the_12_within_4_Å_eV": 0.19, "greatest_eV": {"here": 1.02, "at_the_same_sites_in_the_perfect_film": 0.86}, "number_over_+0.8_eV": {"here": 2, "at_the_same_sites_in_the_perfect_film": 2}}, "rough_addition_to_the_shifts_beside_the_defect_if_it_were_alone,_with_no_background_or_free_carriers,_as_a_point_charge_in_the_film's_calculated_static_permittivity_eV": 0.2, "mean_seconds_for_one_hole_on_16_vCPUs,_with_the_last_two_starting_from_r²SCAN's_orbitals": {"the start in PBEsol": 254, "r²SCAN": 392, "LAK": 424, "HSE06": 2828}, "run_times": ["r²SCAN ground state, with core levels and field gradients, in VASP, 2 runs (168 atoms): 508 to 1,044 s each on 16 vCPUs (AMD EPYC, Intel Xeon).", "single points with a core hole in r²SCAN, then LAK, then HSE06, in VASP, 2 runs (168 atoms): 3,751 to 4,048 s each on 16 vCPUs (AMD EPYC, Intel Xeon).", "LAK ground state, with core levels and field gradients, in VASP (168 atoms): 821 s on 16 vCPUs (Intel Xeon).", "HSE06 ground state, with core levels and field gradients, in VASP (168 atoms): 3,914 s on 16 vCPUs (AMD EPYC)."]}